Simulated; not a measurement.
{"formula": "Ca4RuIn", "space_group": "C2/c", "property": "orbital make-up of the electronic states", "method": {"name": "r²SCAN, with Löwdin's projections of the states", "program": "our DFT code", "known_error": "In our tests on 61 crystals, our DFT code and VASP agreed within 0.05 eV on a centre and 1 point on a share nine times in ten, but another choice of orbitals often changes a share by 10 to 60% of itself, and typically moves a centre by 0.1 eV, or by 0.3 for an early metal's d and 0.7 for a metal's p."}, "notes": ["Our DFT code projects the states on free atoms' orbitals, made orthogonal by Löwdin's method, and our own script averages over energy, so counts and shares are approximate.", "A shell's centre is the mean energy of the middle 80% of its filled states, over all its element's atoms, and its marks are the means around their 10% and 90% points. Its count includes its share of the bonds, so a formally empty shell has one too.", "Energies are from the Fermi level, and states are counted down to −12 eV, or −17 for In 5s and In 5p. A shell may have gaps between its marks, so its centre is a mean and needn't be a level. Weight in a distant band can pull a mark far out, and the centre too.", "Densities of states are of both spins, and are converged to about 5%, except beside narrow peaks and in dips. Those at the Fermi level are averaged over about 0.1 eV, so beside a steep edge they take in its tail.", "The rest of the states lies in shells that aren't named, such as most elements' outer s, or in no orbital, as between the atoms. Most metals' empty p shells aren't projected on, so their neighbours' counts and shares take in part of that weight.", "The empty d shell of Ca is projected on for the shares, and not for the counts.", "The d shell of Ca is wide enough to take in part of the neighbours' states, so its weight at the Fermi level can be too high.", "These states are calculated without spin–orbit coupling, which would split In 5p."], "structure": {"cell": {"a": 9.239, "b": 14.248, "c": 5.537, "beta": 107.73}, "sites": [["Ca", "8f", 0.118, 0.1705, 0.0645], ["Ca", "8f", 0.2024, 0.4286, 0.3523], ["Ru", "4e", 0, 0.001, 0.25], ["In", "4e", 0, 0.6355, 0.25]], "relaxed_in": "r²SCAN", "starting_structure": "a calculated one from the Alexandria database"}, "values": {"filled_shells": {"Ru 4d": {"electrons_per_atom": 8.0, "centre_eV": -1.65, "lower_mark_eV": -2.6, "upper_mark_eV": -0.7}, "In 5s": {"electrons_per_atom": 1.7, "centre_eV": -5.22, "lower_mark_eV": -5.9, "upper_mark_eV": -2.6}, "In 5p": {"electrons_per_atom": 3.7, "centre_eV": -1.08, "lower_mark_eV": -2.4, "upper_mark_eV": -0.3}}, "states_at_the_fermi_level_per_eV_per_atom": 0.42, "mean_states_per_eV_per_atom_in_ranges_from_the_fermi_level": {"−1.5 to 0 eV": 0.87, "−0.3 to 0 eV": 0.54, "0 to 0.3 eV": 0.46, "0 to 1.5 eV": 0.75}, "shares_at_the_fermi_level_percent": {"Ca 3d": 34, "Ru 4d": 28, "In 5p": 22, "In 5s": 1, "the rest": 15}, "states_at_the_fermi_level_per_eV_per_atom_of_its_element": {"Ca 3d": 0.21, "Ru 4d": 0.71, "In 5s": 0.016, "In 5p": 0.54}}, "ground_state": {"method": "r²SCAN", "program": "our DFT code", "energy_above_hull_meV_per_atom": 78, "magnetic_order": "none"}, "notes_on_the_results": {"notes": ["Within 1.5 eV of the Fermi level the density of states, per eV and atom and averaged over about 0.1 eV, is highest (1.45) at −1.10 eV. It stays above half of that from −1.38 to −0.38 eV. Within 1.5 eV of the Fermi level it is lowest (0.42) at +0.05 eV."]}, "run_times": {"this_property": ["Our DFT code, r²SCAN single point with density of states, 2 runs (12 atoms, 175 k-points, 1,053-point k-mesh for the density of states): 58 to 64 s each on 16 vCPUs (AMD EPYC).", "Of these, the runs added for the analysis of the shells (methods run: r²SCAN) used 15 vCPU-minutes.", "Of these, the runs added for the analysis of the Fermi level (methods run: r²SCAN) used 17 vCPU-minutes.", "A calculation may also rest on runs that weren't added for it."]}}